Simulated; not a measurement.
{"fragment": "CH3C(O)CHCHCHCH", "formula": "C6H7O", "face": "Rh(111)", "about": "Part of a network of reactions for the thermal atomic layer deposition of Rh on itself. The slab was cut from the crystal at rev-vdW-DF2's lattice (a = 3.811 Å), and is 6.6 Å thick, with its lowest 50% of atoms held. In rev-vdW-DF2's tests of this slab with Cl, CO and an adatom, a finer k-mesh than the energies' moved an energy of adsorption by up to 0.01 eV (0.6%), a wider cell (where the site was the same) by 0.04 eV (2.1%), and more held layers by 0.06 eV (3.0%), where the percentages are of those energies' mean size. The clean slab has no moment in rev-vdW-DF2, but r²SCAN+rVV10 has a magnetic state that is 3 meV an atom lower, which isn't used.", "method": "Plane-wave PAW DFT. rev-vdW-DF2 made the structures and vibrations, from starts that learned potentials proposed, and r²SCAN+rVV10, optB88-vdW and RPBE are single points on those structures. optB88-vdW is close kin to rev-vdW-DF2, so their agreement shows little, and RPBE has no dispersion, so it binds large fragments too weakly. A star marks what is adsorbed. Each fragment is alone in its cell on a clean face, where a film that grows is crowded and rough. Energies are electronic, with no zero-point energy unless they say so. The slab is Rh64, with its lowest 32 atoms held, in a cell of 1.01 nm² by 25 Å, with a dipole correction. Its k-mesh is 2×2 shifted for structures and 3×3 shifted for energies, which are extrapolated from a Gaussian smearing of 0.2 eV. Each energy had a search for lower electronic states. rev-vdW-DF2's also tested for a magnet, and the other methods have spin only where it found one. Free molecules and solids were relaxed in rev-vdW-DF2 too, in cells and meshes of their own, and each method has one cutoff for them and the slab. Atoms count as bonded within 1.22 times the sum of their covalent radii plus 0.1 Å, and hollows of different stacking aren't told apart. Wavenumbers are with the slab held still, so by the reduced mass the stretch of a bond to one of its atoms is too low, by up to about half where that atom is much the lighter.", "search": "The learned potential PET-MAD relaxed 112 starts, which were made by docking it at random sites. It then tried 96 changes to the lowest. Another learned potential relaxed 144 more starts. DFT relaxed 5 of the proposed structures.", "known_errors": ["Against 9 binding energies of H, O and small molecules on Ru, Rh and Ir, derived from measurements, the mean absolute error was 0.33 eV (29% of the mean size) in rev-vdW-DF2, 0.49 (43%) in r²SCAN+rVV10, 0.33 (29%) in optB88-vdW and 0.29 (25%) in RPBE. In rev-vdW-DF2, all of them were too strong. RPBE's error is mostly that of NH₃ and two alkanes, which it binds too weakly or not at all. In rev-vdW-DF2, 7 differences between them of over 0.2 eV (0.61 on average) were 25% off, and 100% had the right sign. So rev-vdW-DF2 missed our pass mark (0.2 eV and 25%, with differences under 50% off and 85% right in sign). Trends between faces are barely tested. No measured case had a halogen, a precursor or a large ligand, or was on Mo or a compound.", "A random 75 early fragments were searched again, about three times as hard and from another seed. In rev-vdW-DF2 that found a state over 0.1 eV lower (3% of a mean formation energy) in 6 of them, by at most 0.8 eV. The larger ones among them had had about 50 to 65 starts on PET-MAD, where later ones have 112."], "formation_energy_eV": {"reaction": "6 CH4(g) + H2O(g) → CH3C(O)CHCHCHCH* + 9.5 H2(g)", "rev-vdW-DF2": 4.8, "r²SCAN+rVV10": 5.18, "optB88-vdW": 4.84, "RPBE": 7.57, "range": "2.77 eV, 49% of their mean size (0.38 eV without RPBE)", "signs": "agree"}, "in_rev-vdW-DF2": {"bonded": "C to 2 Rh; C to 1 Rh (×4); O to 2 Rh", "bonds_to_the_slab_Å": {"C1–Rh(s)": [2.04, 2.06], "C3–Rh(s)": [2.21], "C5–Rh(s)": [2.14], "C7–Rh(s)": [2.15], "C9–Rh(s)": [2.25], "O14–Rh(s)": [2.19, 2.25]}, "own_bonds_Å": {"C1–C3": 1.46, "C3–C5": 1.43, "C5–C7": 1.46, "C7–C9": 1.43, "C9–C10": 1.51, "C9–O14": 1.35}, "bader_charge_e": -0.6, "bader_charges_e": {"C1": -0.23, "C3": -0.07, "C5": -0.06, "C7": -0.07, "C9": 0.54, "C10": 0.02, "O14": -1.0}, "work_function_eV": {"clean": 5.43, "with_it": 4.46}, "d_band_centre_of_the_bonded_atoms_when_clean_eV": -1.77, "largest_move_of_a_slab_atom_Å": 0.15, "wavenumbers_cm-1": "93 120 165 174 186 245 265 339 356 369 434 456 533 551 567 617 659 796 822 855 897 927 974 989 1049 1095 1143 1172 1259 1313 1339 1349 1407 1417 1439 2914 2944 2976 2996 3020 3027 3031", "poses_and_their_eV_above_it_on_the_structures_mesh": [["C to 2 Rh; C to 1 Rh (×4); O to 2 Rh", 0.0], ["C to 3 Rh; C to 1 Rh (×4); O to 1 Rh", 0.08], ["C to 2 Rh (×2); C to 1 Rh (×3); O to 1 Rh", 0.14], ["C to 2 Rh; C to 1 Rh (×4); O to 1 Rh", 0.15]], "structure_Å": "C1 0.00 0.00 1.64; H2 0.10 -0.84 2.36; C3 0.31 1.36 2.10; H4 1.27 1.51 2.59; C5 -0.64 2.43 2.17; H6 -0.31 3.37 2.61; C7 -2.07 2.15 2.18; H8 -2.38 1.19 2.62; C9 -3.07 3.17 2.15; C10 -4.34 2.99 2.94; H11 -5.16 3.59 2.54; H12 -4.15 3.32 3.98; H13 -4.64 1.93 2.97; O14 -2.78 4.44 1.80; Rh(s) -1.35 -0.12 0.12; Rh(s) 1.33 -0.11 0.07; Rh(s) 0.01 2.31 0.13; Rh(s) -2.75 2.20 0.14; Rh(s) -4.06 4.63 0.03; Rh(s) -1.39 4.64 0.05"}, "run_times": ["a search for a fragment's poses with the learned potential PET-MAD (78 atoms): 435 s on 16 vCPUs (AMD EPYC).", "relaxations with a learned potential, and not DFT (78 atoms): 23 s on one shared H100.", "rev-vdW-DF2 relaxation of a slab, 6 runs (64 to 78 atoms): 27 to 551 s each on 16 vCPUs (AMD EPYC, Intel Xeon).", "rev-vdW-DF2 single point on a slab, with a search for lower electronic states, 4 runs (64 to 78 atoms): 18 to 1,224 s each on 16 vCPUs (AMD EPYC, Intel Xeon).", "r²SCAN+rVV10 single point on a slab, with a search for lower electronic states, 2 runs (64 to 78 atoms): 101 to 362 s each on 16 vCPUs (AMD EPYC, Intel Xeon).", "optB88-vdW single point on a slab, with a search for lower electronic states, 2 runs (64 to 78 atoms): 40 to 134 s each on 16 vCPUs (AMD EPYC, Intel Xeon).", "RPBE single point on a slab, with a search for lower electronic states, 2 runs (64 to 78 atoms): 29 to 57 s each on 16 vCPUs (AMD EPYC).", "rev-vdW-DF2 force constants of an adsorbate by finite differences in the DFT code, 3 runs (78 atoms): 628 to 2,113 s each on 16 vCPUs (AMD EPYC, Intel Xeon)."]}